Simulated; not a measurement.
{"material": "amorphous Al₀.₆La₀.₄O₁.₅ on monolayer MoS₂", "family": "amorphous insulators on monolayer channels", "design": {"channel": "MoS2", "host": "Al", "guest": "La", "share": 0.4, "nitrogen": 0}, "what": "one cell of amorphous Al₀.₆La₀.₄O₁.₅", "formula": "Al25La17O63", "method": "Quenched from the melt with the learned potential PET-MAD, which also gave the vibrations, and relaxed with its cell in r²SCAN (our DFT code). The gap with vibrations is from one snapshot, so its difference from the gap at rest is noisy. A gap is at Γ. It passes over one filled level for every 20 anions, and up to as many empty ones that are spread over fewer than ten atoms. The optical permittivity is from r²SCAN in VASP.", "check_against_measurements": {"summary": "This method failed its check, against 20 barriers for holes by photoemission on MoS₂ and WS₂ of one or more layers. A change of insulator was 1.31 eV off (root mean square), where 0.5 was allowed and predicting no change gives 1.28. The values were 1.0 eV off, and the worst, one each of TiO₂ and ZnO, 2.5 eV. Three changes of channel on silica were 0.95 eV off, against 0.57. Six conduction edges by internal photoemission were from 0.4 eV too low to 1.4 eV too high. These figures are from before hydrogen was tethered to the anions in the melt. The channel's gap, which the barrier for electrons subtracts, is unchecked, as are the density, the permittivity and the bonds.", "properties": {}}, "caveats": ["By our own rule, a cell is partly crystallised if its cations' strongest Bragg peak is over half a perfect crystal's. Glassy ones have 0.15 to 0.4 of it, and some lie between.", "The hybrid's gaps of these glasses can miss those of real films by about 2 eV either way. Silica's is 9.9 eV against a measured 8.9 (Afanas'ev and Stesmans, 2000)."], "quench_ps": 14.4, "partly_crystallised": false, "density_g_cm3": 4.39, "optical_permittivity_zz": 3.21, "gap_ev": {"r2scan": 4.397, "hse06": 5.468, "dielectric_dependent_pbe0": 6.781, "dielectric_dependent_pbe0_with_vibrations": 6.621}, "cations": {"Al": {"anions_around": 4.08, "median_bond_angstrom": 1.766}, "La": {"anions_around": 7.0, "median_bond_angstrom": 2.534}}, "largest_force_left_ev_angstrom": 0.031, "structure_from_learned_potential": {"lattice_angstrom": [[11.56, 0.0, 0.0], [0.0, 11.56, 0.0], [0.0, 0.0, 11.56]], "sites_fractional": [["O", 0.1496, 0.8862, 0.4452], ["Al", 0.4314, 0.9138, 0.7795], ["Al", 0.1418, 0.2111, 0.0835], ["La", 0.4921, 0.6151, 0.9232], ["Al", 0.0237, 0.9693, 0.4721], ["Al", 0.6881, 0.3457, 0.4546], ["O", 0.8065, 0.1423, 0.2023], ["O", 0.4074, 0.2588, 0.1798], ["O", 0.1473, 0.7809, 0.08], ["O", 0.8663, 0.2118, 0.6412], ["O", 0.9294, 0.5167, 0.0245], ["O", 0.7704, 0.9405, 0.9406], ["La", 0.8855, 0.543, 0.4669], ["La", 0.3391, 0.9621, 0.4555], ["O", 0.9303, 0.338, 0.1648], ["La", 0.976, 0.9613, 0.9714], ["Al", 0.9395, 0.6096, 0.9045], ["La", 0.2849, 0.3554, 0.8548], ["Al", 0.9347, 0.0802, 0.6845], ["Al", 0.6155, 0.4397, 0.6751], ["O", 0.1208, 0.3462, 0.0098], ["O", 0.3369, 0.9572, 0.8953], ["O", 0.6195, 0.3005, 0.096], ["O", 0.3074, 0.7167, 0.2739], ["O", 0.1658, 0.2368, 0.2329], ["Al", 0.7178, 0.2068, 0.6592], ["Al", 0.2853, 0.7905, 0.1424], ["O", 0.6816, 0.0996, 0.7543], ["O", 0.0741, 0.6191, 0.8431], ["La", 0.2006, 0.0726, 0.7706], ["O", 0.0105, 0.1341, 0.0796], ["O", 0.3869, 0.7338, 0.0378], ["La", 0.3993, 0.6179, 0.6207], ["O", 0.5024, 0.0681, 0.0594], ["O", 0.7065, 0.4579, 0.5537], ["Al", 0.4824, 0.3676, 0.1019], ["O", 0.3349, 0.1634, 0.4101], ["Al", 0.7615, 0.7866, 0.9391], ["La", 0.4255, 0.2225, 0.5953], ["O", 0.9573, 0.8436, 0.5274], ["O", 0.2308, 0.2632, 0.6533], ["O", 0.685, 0.3279, 0.7528], ["O", 0.8126, 0.2441, 0.9612], ["La", 0.552, 0.8691, 0.1034], ["Al", 0.7103, 0.9515, 0.7933], ["O", 0.0625, 0.3789, 0.4641], ["O", 0.8366, 0.553, 0.8081], ["O", 0.2271, 0.5041, 0.5753], ["O", 0.5856, 0.356, 0.3457], ["Al", 0.8801, 0.2119, 0.0894], ["La", 0.5899, 0.1905, 0.9105], ["O", 0.6057, 0.5787, 0.7379], ["O", 0.997, 0.1279, 0.8156], ["O", 0.9384, 0.0359, 0.367], ["La", 0.904, 0.3347, 0.8141], ["Al", 0.0889, 0.7626, 0.519], ["O", 0.9218, 0.8988, 0.1655], ["Al", 0.3515, 0.0336, 0.0291], ["Al", 0.8455, 0.9982, 0.2476], ["O", 0.4536, 0.5742, 0.4106], ["O", 0.049, 0.6584, 0.4149], ["O", 0.815, 0.3596, 0.3727], ["Al", 0.6242, 0.8977, 0.3746], ["O", 0.9017, 0.742, 0.9717], ["O", 0.6996, 0.9522, 0.2511], ["O", 0.1064, 0.9129, 0.8332], ["O", 0.4727, 0.4114, 0.6388], ["O", 0.1553, 0.7056, 0.6415], ["O", 0.408, 0.7612, 0.7749], ["O", 0.5647, 0.9386, 0.8388], ["Al", 0.3046, 0.2537, 0.2936], ["La", 0.2068, 0.5426, 0.3615], ["Al", 0.1468, 0.3736, 0.5912], ["La", 0.7453, 0.4517, 0.1857], ["O", 0.0509, 0.0618, 0.5876], ["O", 0.2458, 0.1406, 0.0], ["O", 0.6503, 0.7159, 0.0121], ["O", 0.416, 0.212, 0.8032], ["O", 0.3697, 0.9971, 0.6601], ["O", 0.5081, 0.4954, 0.1803], ["O", 0.4436, 0.4114, 0.9626], ["O", 0.4014, 0.7769, 0.493], ["O", 0.5485, 0.7878, 0.2951], ["Al", 0.7448, 0.6441, 0.7284], ["Al", 0.4349, 0.7145, 0.3591], ["Al", 0.4727, 0.4547, 0.3234], ["La", 0.9809, 0.7078, 0.1849], ["O", 0.7307, 0.7827, 0.7892], ["O", 0.3383, 0.9346, 0.1467], ["O", 0.2883, 0.5526, 0.7969], ["O", 0.8372, 0.9554, 0.6909], ["O", 0.0942, 0.5263, 0.1992], ["O", 0.07, 0.4285, 0.7133], ["Al", 0.1487, 0.5666, 0.7148], ["Al", 0.8177, 0.8378, 0.5845], ["O", 0.811, 0.6834, 0.5995], ["O", 0.3357, 0.3921, 0.3462], ["Al", 0.0329, 0.4348, 0.0983], ["La", 0.9801, 0.2401, 0.3479], ["La", 0.219, 0.7608, 0.8792], ["La", 0.581, 0.151, 0.2478], ["O", 0.8319, 0.594, 0.2816], ["O", 0.5226, 0.0112, 0.3828], ["O", 0.7078, 0.8739, 0.4927], ["O", 0.642, 0.2233, 0.5309]]}, "structure_after_r2scan": {"lattice_angstrom": [[11.509, -0.136, -0.121], [-0.136, 12.028, 0.378], [-0.121, 0.378, 11.064]], "sites_fractional": [["O", 0.1416, 0.8885, 0.4517], ["Al", 0.4352, 0.9174, 0.7711], ["Al", 0.1466, 0.1991, 0.0921], ["La", 0.4759, 0.6147, 0.9446], ["Al", 0.019, 0.9629, 0.4903], ["Al", 0.6719, 0.3484, 0.4472], ["O", 0.809, 0.1386, 0.2169], ["O", 0.3923, 0.2624, 0.1669], ["O", 0.1416, 0.8078, 0.0704], ["O", 0.868, 0.2197, 0.624], ["O", 0.9405, 0.4756, 0.0021], ["O", 0.7817, 0.9214, 0.9361], ["La", 0.876, 0.5373, 0.458], ["La", 0.3379, 0.9575, 0.4449], ["O", 0.9535, 0.3256, 0.1816], ["La", 0.9901, 0.9644, 0.9771], ["Al", 0.9415, 0.5948, 0.9012], ["La", 0.2946, 0.3542, 0.8509], ["Al", 0.9331, 0.0915, 0.6818], ["Al", 0.6094, 0.4433, 0.6742], ["O", 0.1417, 0.3372, 0.0203], ["O", 0.3508, 0.9608, 0.8948], ["O", 0.6175, 0.3111, 0.1161], ["O", 0.2902, 0.7265, 0.2771], ["O", 0.1625, 0.2105, 0.2505], ["Al", 0.7218, 0.2172, 0.6638], ["Al", 0.2819, 0.8056, 0.1387], ["O", 0.7031, 0.1228, 0.7863], ["O", 0.077, 0.6217, 0.8439], ["La", 0.2073, 0.0809, 0.7663], ["O", 0.0096, 0.1322, 0.0757], ["O", 0.3786, 0.744, 0.0392], ["La", 0.4042, 0.6267, 0.6265], ["O", 0.5078, 0.077, 0.0587], ["O", 0.6922, 0.4582, 0.5412], ["Al", 0.4799, 0.3712, 0.1058], ["O", 0.3697, 0.1583, 0.3972], ["Al", 0.768, 0.7757, 0.9218], ["La", 0.422, 0.2346, 0.5871], ["O", 0.9624, 0.8395, 0.5657], ["O", 0.225, 0.2675, 0.6473], ["O", 0.6899, 0.3346, 0.7499], ["O", 0.8097, 0.2679, 0.9859], ["La", 0.5642, 0.8763, 0.0837], ["Al", 0.719, 0.9781, 0.7954], ["O", 0.0482, 0.3893, 0.4714], ["O", 0.8425, 0.5401, 0.7956], ["O", 0.2258, 0.5076, 0.5834], ["O", 0.5503, 0.3557, 0.3553], ["Al", 0.8899, 0.2094, 0.1059], ["La", 0.5907, 0.222, 0.9218], ["O", 0.6061, 0.5767, 0.7336], ["O", 0.997, 0.1336, 0.8172], ["O", 0.9281, 0.0253, 0.3813], ["La", 0.9113, 0.3351, 0.8239], ["Al", 0.0842, 0.7614, 0.5241], ["O", 0.9204, 0.8999, 0.1735], ["Al", 0.3573, 0.0371, 0.0279], ["Al", 0.842, 0.994, 0.2535], ["O", 0.43, 0.5764, 0.4033], ["O", 0.0418, 0.6667, 0.4137], ["O", 0.7988, 0.3529, 0.3636], ["Al", 0.6235, 0.8844, 0.3718], ["O", 0.8946, 0.7096, 0.9786], ["O", 0.6961, 0.9474, 0.2421], ["O", 0.107, 0.9226, 0.8216], ["O", 0.4637, 0.4134, 0.6472], ["O", 0.1695, 0.7013, 0.6419], ["O", 0.4038, 0.7707, 0.7715], ["O", 0.5781, 0.9315, 0.8142], ["Al", 0.3018, 0.2534, 0.2937], ["La", 0.1999, 0.5472, 0.3632], ["Al", 0.1423, 0.382, 0.598], ["La", 0.7765, 0.4358, 0.1557], ["O", 0.0481, 0.0744, 0.5812], ["O", 0.2388, 0.1268, 0.0], ["O", 0.6426, 0.7203, 0.9917], ["O", 0.4131, 0.2089, 0.8052], ["O", 0.3661, 0.0032, 0.65], ["O", 0.472, 0.4999, 0.1683], ["O", 0.4655, 0.4039, 0.9495], ["O", 0.4117, 0.7794, 0.4877], ["O", 0.5479, 0.7826, 0.2833], ["Al", 0.7493, 0.6309, 0.7138], ["Al", 0.4282, 0.7172, 0.3508], ["Al", 0.4503, 0.4592, 0.3232], ["La", 0.9841, 0.7172, 0.1905], ["O", 0.7643, 0.7688, 0.7619], ["O", 0.3456, 0.9386, 0.1534], ["O", 0.2961, 0.5557, 0.8127], ["O", 0.8315, 0.9745, 0.6854], ["O", 0.0983, 0.5319, 0.186], ["O", 0.0835, 0.4261, 0.7352], ["Al", 0.157, 0.5654, 0.7249], ["Al", 0.8133, 0.8269, 0.6054], ["O", 0.8098, 0.6713, 0.5755], ["O", 0.315, 0.3864, 0.3511], ["Al", 0.0519, 0.4234, 0.1005], ["La", 0.9633, 0.2283, 0.3872], ["La", 0.2139, 0.7708, 0.8654], ["La", 0.5645, 0.1477, 0.2643], ["O", 0.8395, 0.5838, 0.2586], ["O", 0.525, 0.9926, 0.3823], ["O", 0.7107, 0.8648, 0.496], ["O", 0.6351, 0.2239, 0.534]]}, "run_times": ["r²SCAN and HSE06 on the channel in our DFT code, 2 runs (3 to 12 atoms): 8 to 30 s each on 16 vCPUs (AMD EPYC, Intel Xeon).", "melt, quench and vibrations of the glass with PET-MAD, 6 runs (105 atoms): 1,071 to 1,302 s each on 4 vCPUs (Intel Xeon).", "r²SCAN relaxation of the glass in our DFT code, 6 runs (105 atoms): 210 to 512 s each on 16 vCPUs (AMD EPYC, Intel Xeon).", "levels of the glass in our DFT code, once with HSE06 and twice with dielectric-dependent PBE0, 6 runs (105 atoms): 208 to 375 s each on 16 vCPUs (AMD EPYC).", "melt and quench of the film with PET-MAD, 16 runs (132 atoms): 715 to 2,757 s each on 4 vCPUs (AMD EPYC, Intel Xeon).", "relaxation of the sheet on the film with PET-MAD and D3, 16 runs (168 atoms): 293 to 1,116 s each on 4 vCPUs (AMD EPYC, Intel Xeon).", "r²SCAN+rVV10 relaxation of the stack in our DFT code, 16 runs (168 atoms): 71 to 252 s each on 16 vCPUs (AMD EPYC, Intel Xeon)."]}